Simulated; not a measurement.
{"formula": "InAs", "space_group": "P6_3mc", "property": "point defect", "of": {"defect": "N on As's site"}, "method": {"name": "HSE06 supercell at one k-point, with the atoms held where r²SCAN+rVV10 left them after a search in PBEsol, and corrected for its size", "program": "VASP 6.6.1, with our DFT code for the band gap and the permittivities, and pydefect 0.10.1 for the correction", "known_error": "This sort of defect wasn't checked systematically, but donors' levels deeper than 0.1 eV were 0.3 eV from measured ones on average, and anion vacancies' 0.5 eV."}, "notes": ["VASP then ran HSE06 on one of the defect's structures and on the perfect cell, with the atoms held. Those are the states that were stable in r²SCAN or might become so, and the hybrid hasn't tested any other charge. The valence-band top is the perfect cell's highest level, moved by r²SCAN's step from its k-point to the true top, and the gap of 0.5 eV is HSE06's by our DFT code.", "An electron that might trap itself beside it wasn't sought. Only the nearest neighbours are listed, so longer bonds may be left out."], "caution": "Some of these results are doubtful; see the notes after them.", "values": {"host_band_gap_eV": 0.47, "stable_charges": [0], "transition_levels": []}, "structure": {"cell": {"a": 4.291, "c": 7.054}, "sites": [["In", "2b", "1/3", "2/3", 0], ["As", "2b", "1/3", "2/3", 0.3743]], "relaxed_in": "r²SCAN+rVV10", "starting_structure": "a calculated one from the Open Quantum Materials Database"}, "ground_state": {"method": "r²SCAN+rVV10", "program": "our DFT code", "energy_above_hull_meV_per_atom": 7, "magnetic_order": "none"}, "notes_on_the_results": {"notes": ["Charges from +2 to −2 were calculated, in a supercell of 48 atoms whose images lie 11.1 Å apart. There, at one mean-value k-point, away from Γ, VASP relaxed 15 defect structures with PBEsol, and then, with r²SCAN+rVV10, the best at each charge that the defect held. A relaxation stops, often at its first step in the second functional, once it is predicted to gain under 4 meV more in the first or 8 meV in the second, and that gain is counted. One that runs out of steps may have up to 50 meV left. The size correction (after Kumagai and Oba) uses a static permittivity of 13.1 to 14.5 by axis, from our DFT code's perturbation theory with r²SCAN. That functional gives this crystal a direct gap of only 0.21 eV, so the permittivity is a rough one, from a coarse k-mesh that avoids the points of high symmetry.", "The defect is neutral at every Fermi level, with no level found in the gap. No positive state was found to be stable in the gap. No negative state was found to be stable in the gap.", "Counting from the valence-band top, the study from r²SCAN+rVV10's energies, in the same gap, has no level in the gap.", "At a charge of 0, it has 4 In at 2.26 Å, where As had 4 In at 2.63 Å.", "The remaining notes are on the crystal's structure and ground state.", "The crystal lies 7 meV per atom above another structure of this formula, a measured one (COD 1537448) in space group F-43m.", "In r²SCAN+rVV10, a gap as narrow as this crystal's is often half the real one, or less."]}, "run_times": {"this_property": ["Our DFT code, r²SCAN single point, 2 runs (4 atoms): 6 s (108 k-points) and 10 s (486 k-points) on 4 vCPUs (Intel Xeon).", "Our DFT code, r²SCAN single point with band energies, 3 runs (4 atoms): from 6 s (245 k-points, bands at 3 k-points) to 14 s (245 k-points, bands at 112 k-points) on 4 vCPUs, summing to 28 s.", "Our DFT code, HSE06 single point (4 atoms, 196 k-points): 16 s on 16 vCPUs (AMD EPYC).", "Our DFT code, HSE06 single point with band energies (4 atoms, 196 k-points, bands at 3 k-points): 43 s on 16 vCPUs (AMD EPYC).", "Our DFT code, r²SCAN DFPT permittivity and Born charges with their ground state (4 atoms, 75 k-points): 95 s on 4 vCPUs (AMD EPYC).", "Our DFT code, r²SCAN DFPT Γ-point phonons with their ground state (4 atoms, 75 k-points): 3.8 min on 4 vCPUs (AMD EPYC).", "pydefect, finite-size charge corrections, 16 runs: 2 s each on 4 vCPUs (Intel Xeon), summing to 32 s.", "Its runs, timed or not, include those on the perfect crystal, and the semilocal search for the defect's structures."]}}